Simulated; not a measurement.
{"formula": "Sr2CaMoO6", "space_group": "C2/m", "property": "electric field gradients and quadrupole couplings", "method": {"name": "r²SCAN", "program": "dft", "known_error": "In our tests on 74 crystals, 83 quadrupole couplings of various elements lay typically 10% from the measured ones, and within 25% four times in five, though small ones can be far off."}, "notes": ["The gradients are for atoms at rest. Vzz is the tensor's principal value of largest size. A coupling is the size of eQVzz/h, for the isotope's tabulated quadrupole moment Q (Stone, IAEA, INDC(NDS)-0833, 2021). A site's number counts its element's sites in the structure's order.", "The remaining notes are on the crystal's structure and ground state.", "The gap in r²SCAN is typically 20 to 30% too narrow, by our tests."], "caution": "Some of these results are doubtful; see the notes after them.", "structure": {"cell": {"a": 9.947, "b": 5.778, "c": 5.852, "beta": 124.75}, "sites": [["Sr", "4i", 0.2472, 0, 0.734], ["Ca", "2a", 0, 0, 0], ["Mo", "2d", 0, 0.5, 0.5], ["O", "4i", 0.2755, 0, 0.1862], ["O", "8j", 0.0505, 0.2669, 0.3255]], "relaxed_in": "r²SCAN", "starting_structure": "a calculated one from the Alexandria database"}, "values": {"sites": {"Sr": {"Vzz_1e21_V_per_m2": -5.02, "asymmetry": 0.64, "isotope": "87Sr", "quadrupole_coupling_size_MHz": 37.0, "highest_NQR_line_MHz": 5.96}, "Ca": {"Vzz_1e21_V_per_m2": -1.42, "asymmetry": 0.07, "isotope": "43Ca", "quadrupole_coupling_size_MHz": 1.4, "highest_NQR_line_MHz": 0.299}, "Mo": {"Vzz_1e21_V_per_m2": 1.34, "asymmetry": 0.75, "isotope": "95Mo", "quadrupole_coupling_size_MHz": 0.71, "highest_NQR_line_MHz": 0.196}, "O1": {"Vzz_1e21_V_per_m2": -1.13, "asymmetry": 0.66, "Vzz_axis": "at 77° to its shortest bond (to Mo)", "isotope": "17O", "quadrupole_coupling_size_MHz": 0.702, "highest_NQR_line_MHz": 0.196}, "O2": {"Vzz_1e21_V_per_m2": 0.69, "asymmetry": 0.81, "Vzz_axis": "at 65° to its shortest bond (to Mo)", "isotope": "17O", "quadrupole_coupling_size_MHz": 0.43, "highest_NQR_line_MHz": 0.117}}}, "ground_state": {"method": "r²SCAN", "program": "dft", "energy_above_hull_meV_per_atom": 10, "magnetic_order": "none"}, "notes_on_the_results": {"notes": ["By Löwdin's projections, O1's p orbital along the axis of Vzz holds 1.66 electrons, and the two across it 1.64 each on average; O2's p orbital along the axis of Vzz holds 1.64 electrons, and the two across it 1.65 each on average. These counts move charge from anions to cations, so they compare only between sites with like neighbours, and to about 0.03 electron. In our tests an imbalance of under 0.2 electron followed the gradient poorly.", "Where the asymmetry is near 1, Vzz's sign and axis say little.", "The remaining notes are on the crystal's structure and ground state.", "The crystal lies 10 meV per atom above another structure of this formula, a measured one (COD 1536764) in space group P2_1/c."]}, "run_times": {"this_property": ["r²SCAN single point with electric field gradients (10 atoms, 300 k-points): 14 s on 4 vCPUs (AMD EPYC).", "r²SCAN single point (10 atoms, 300 k-points): 21 s on 4 vCPUs (AMD EPYC).", "Together these used 2.3 vCPU-minutes."]}}